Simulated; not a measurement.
{"formula": "TaSi2", "space_group": "I4/mmm", "property": "phonon-limited electrical resistivity", "method": {"name": "Harmonic phonons and their coupling to the electrons by linear response in PBEsol, with spin–orbit coupling, and then the Boltzmann equation, whose result our own script scales to the converged plasma energy", "program": "dft", "known_error": "In our tests on 16 heavy metals it gave 0.6 to 1.3 times the measured resistivities, and typically 0.85 times."}, "notes": ["The mesh of phonons stands for a supercell 12 Å wide. The electrons' smearing of 0.4 eV, with which the phonons were calculated, can hide a weak charge-density wave. For the sums over the Fermi surface, the phonons and their coupling were interpolated onto a much denser mesh.", "The resistivity that is given without an axis is the inverse of the conductivity's mean over directions, the mean free path is a mean too, and the plasma energy a root mean square.", "In our tests on 19 superconductors, which were without spin–orbit coupling, λ in PBEsol missed the value inferred from experiment by a factor of 1.4 on average.", "It's in PBEsol since we don't run r²SCAN's linear response with spin–orbit coupling."], "caution": "Some of these results are doubtful; see the notes after them.", "structure": {"cell": {"a": 3.267, "c": 8.153}, "sites": [["Ta", "2a", 0, 0, 0], ["Si", "4e", 0, 0, 0.3317]], "relaxed_in": "r²SCAN", "starting_structure": "a calculated one from the Alexandria database"}, "values": {"resistivity_300K_microohm_cm": 10, "resistivity_by_axis_300K_microohm_cm": {"a": 9.1, "c": 12}, "resistivity_rise_300K_percent_per_K": 0.4, "resistivity_77K_microohm_cm": 1.0, "resistivity_of_8nm_wire_along_best_of_three_axes_300K_microohm_cm": 27, "current_weighted_mean_free_path_300K_nm": 14, "drude_lifetime_300K_fs": 16, "electronic_thermal_conductivity_by_wiedemann_franz_300K_W_per_m_K": 73, "plasma_energy_eV": 5.6, "plasma_energy_by_axis_eV": {"a": 6.0, "c": 4.8}, "root_mean_square_fermi_speed_1e6_m_per_s": 0.79, "states_of_both_spins_at_fermi_level_per_eV_per_atom": 0.27, "electron_phonon_coupling_lambda": 0.29, "transport_electron_phonon_coupling": 0.3, "phonon_energy_below_which_half_of_the_transport_coupling_lies_meV": 31, "phonon_energy_below_which_half_of_the_resistivity_at_77K_lies_meV": 17}, "measured": ["Measured on TaSi2 (P6222): plasma energy 3.45 eV (optical).", "Measured on TaSi2 (P6222): plasma energy 2.7 eV (optical).", "Measured on TaSi2 (P6222): plasma energy 2.6 eV (Drude fit to optical constants).", "Measured on TaSi2 (P6222): plasma energy 2.6 eV (optical).", "Measured on TaSi2 (P6222): resistivity 46 μΩ cm (silicide on bulk Si).", "Measured on TaSi2 (CrSi2 type, P6222): resistivity 40.1 μΩ cm (single crystal, in the basal plane, 298 K).", "Measured on TaSi2 (CrSi2 type, P6222): resistivity 20.2 μΩ cm (single crystal, along c, 298 K).", "Measured on TaSi2 (P6222): resistivity 38 μΩ cm (bulk material, depends strongly on preparation).", "Measured on TaSi2 (P6222): resistivity 20.2 μΩ cm (single crystal, along c, 293 K).", "Measured on TaSi2 (P6222): resistivity 46.1 μΩ cm (293 K)."], "ground_state": {"method": "r²SCAN", "program": "dft", "energy_above_hull_meV_per_atom": 82, "magnetic_order": "none"}, "notes_on_the_results": {"notes": ["The values aren't for the structure given, but for the one to which it relaxes again in PBEsol without spin–orbit coupling, where its volume is 0.7% smaller.", "In μΩ cm, the resistivity is 1207 times the transport coupling, λ_tr, over the square of the plasma energy in eV, times 0.90 for how fully 300 K excites the phonons, and times 0.97 for the rest: the current favours the states that scatter least, and the bands change within kT of the Fermi level. The rise with temperature and the value at 77 K are by Ziman's formula, which at 77 K lay 10 to 80% above the full Boltzmann equation in our tests.", "The wire is a square one along a, the best of three directions at right angles, whose walls scatter every electron diffusely. Wires in other directions may differ: in our two tests on cubic metals, they gave up to 7% more in NiAl, and about twice as much in ReO₃.", "The mean free path isn't scaled to the converged plasma energy, and its convergence with the mesh for the Fermi surface wasn't checked. With an eighth of the points on the mesh for the Fermi surface, the resistivity comes out within 1%, and the wire's differs by under 1%. The full mesh's density of states is within 3% of the converged one. The phonons' own mesh wasn't refined. At q = (0.5, 0, 0.5) in the reciprocal axes of the cell that is given, where a distortion would double the primitive cell, the phonons are merely interpolated, so an instability there could be missed.", "The remaining notes are on the crystal's structure and ground state.", "The crystal lies 82 meV per atom above another structure of this formula, a measured one (COD 1532207) in space group P6_422."]}, "run_times": {"this_property": ["PBEsol single point (3 atoms, 200 k-points): 4 s on 4 vCPUs (AMD EPYC).", "PBEsol relaxation, 2 runs (3 atoms): 8 s (864 k-points, 5 steps) and 12 s (4,800 k-points, 4 steps) on 4 vCPUs (AMD EPYC).", "PBEsol+SOC DFPT electron–phonon coupling with its ground state, Boltzmann resistivity and Eliashberg equations (3 atoms, 864 k-points, 32-point q-mesh, 16,384-point fine k- and q-mesh): 33 min on 60 vCPUs (Intel Xeon).", "Together these used 33 vCPU-hours."]}}